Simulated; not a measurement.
{"formula": "Co2TiAl", "space_group": "Fm-3m", "property": "relaxed structure and ground state", "method": {"name": "B3LYP", "program": "dft", "in_general": "The crystal is relaxed with density functional theory in a plane-wave PAW code, using B3LYP, a hybrid functional that was fitted to molecules, with a fifth of exact exchange, with spin. DFT starts from a learned potential's guess (PET-MAD or PET-OMat) where that lies near the starting structure, and from the starting structure too where the guess goes far. A few collinear magnetic orders are tried wherever a moment survives, and the relaxation keeps the starting symmetry unless such an order lowers it. All this is at 0 K, for perfectly ordered crystals, without zero-point energy, spin–orbit coupling, a Hubbard U or long-range dispersion forces. Here r²SCAN relaxes each crystal first and searches its magnetic orders. B3LYP then relaxes it again on a coarser k-mesh, and its energy is corrected to the usual mesh by the change that r²SCAN shows between the two. In HSE06, where we tested it, that leaves an error of about 2 meV per atom in an insulator, and up to 20 in a metal. Where both functionals give a crystal no moments and a gap of over 0.15 eV, and r²SCAN shows that the coarser mesh displaces its structure, that is corrected in the same way.", "caveats": ["In a magnetic alloy or element, B3LYP has several states of the d orbitals, and one of lower symmetry may lie below this one. In our tests in HSE06 one did in four of eight such metals, by 0.04 to 0.21 eV per atom.", "The hcp Co that was compared keeps the crystal's symmetry. In our tests in HSE06, a state of its d orbitals with lower symmetry lay up to 0.11 eV per atom below that, though still above fcc Co."]}, "notes": ["In a magnetic alloy or element, B3LYP has several states of the d orbitals, and one of lower symmetry may lie below this one. In our tests in HSE06 one did in four of eight such metals, by 0.04 to 0.21 eV per atom.", "B3LYP began from r²SCAN's result, and ran on a coarser k-mesh. Its energy is corrected to the usual mesh by the change that r²SCAN shows between the two, which in a metal leaves it uncertain by 5 to 20 meV per atom.", "The hcp Co that was compared keeps the crystal's symmetry. In our tests in HSE06, a state of its d orbitals with lower symmetry lay up to 0.11 eV per atom below that, though still above fcc Co."], "values": {"volume_Å3_per_atom": 12.86, "density_g_per_cm3": 6.22, "band_gap_eV": 0.0, "magnetic_order": "antiferromagnetic", "net_spin_moment_μB_per_formula_unit": 0.0, "largest_atomic_spin_moment_μB": 1.42}, "structure": {"cell": {"a": 5.903}, "sites": [["Co", "8c", 0.25, 0.25, 0.25], ["Ti", "4a", 0, 0, 0], ["Al", "4b", 0.5, 0.5, 0.5]], "relaxed_in": "B3LYP", "starting_structure": "a calculated one from the Materials Project", "before_relaxation": {"space_group": "Fm-3m", "cell": {"a": 5.799}, "sites": [["Co", "8c", 0.25, 0.25, 0.25], ["Ti", "4a", 0, 0, 0], ["Al", "4b", 0.5, 0.5, 0.5]]}}, "notes_on_the_results": {"notes": ["Relaxed Co₂TiAl: space group Fm-3m, 4 atoms in the primitive cell, 12.86 Å³ per atom, 6.22 g/cm³", "Neighbours: Co has 4 Ti at 2.56 Å, 4 Al at 2.56 Å and 6 Co at 2.95 Å. Ti has 8 Co at 2.56 Å and 6 Al at 2.95 Å. Al has 8 Co at 2.56 Å and 6 Ti at 2.95 Å.", "Formation energy: −0.654 eV per atom, from ferromagnetic fcc Co (space group Fm-3m; B3LYP puts this form 191 meV per atom lower than hcp Co), hcp Ti (space group P6_3/mmc) and fcc Al (space group Fm-3m).", "Magnetism: antiferromagnetic, with no net moment. Spins are opposed in 1/3 of the Co–Co pairs at 2.95 Å and in 2/3 at 4.17 Å. The spins form alternating (100) layers, 3.0 Å apart. The moments within atomic spheres, whose radii are about 0.4 of each atom's shortest bond and so grow with it, are Co ±1.42 μB. This order is the lowest that a search in r²SCAN found from nine collinear starts. In r²SCAN itself, the best order with opposed spins lies 23 meV per Co below parallel spins.", "This order strains the crystal by up to 2.2%, which is averaged out in the structure above.", "r²SCAN had relaxed the crystal to 12.31 Å³ per atom.", "Band gap (B3LYP): none, so it is a metal."]}, "run_times": {"this_calculation": ["r²SCAN single point, 16 runs: from 3 s (4 atoms, 9×9×9 k-mesh, light settings) to 38 s (8 atoms, 864 k-points, spin-polarised) on 4 vCPUs, summing to 4.6 min.", "r²SCAN relaxation (4 atoms, 9×9×9 k-mesh, spin-polarised, 5 steps): 8 s on 4 vCPUs (AMD EPYC).", "r²SCAN relaxation, 3 runs (spin-polarised): from 6 s (8 atoms, 392 k-points, 6 steps) to 8 s (8 atoms, 864 k-points, 5 steps) on 16 vCPUs (AMD EPYC), summing to 22 s.", "r²SCAN single point (4 atoms, 9×9×9 k-mesh, spin-polarised, light settings): 48 s on 4 vCPUs (Intel Xeon).", "B3LYP single point, 6 runs (spin-polarised): from 30 s (4 atoms, 432 k-points) to 3.5 min (8 atoms, 216 k-points) on 16 vCPUs, summing to 8.7 min.", "B3LYP relaxation, 2 runs (spin-polarised): 2.2 min (4 atoms, 432 k-points, 6 steps) and 6.9 min (8 atoms, 216 k-points, 5 steps) on 16 vCPUs (AMD EPYC).", "Together these used 5.2 vCPU-hours."]}}